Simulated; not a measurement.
{"formula": "BaMo3Te3", "space_group": "P6_3/m", "property": "Bader charges", "method": {"name": "r²SCAN+rVV10, with Bader's analysis of the density", "program": "our DFT code", "known_error": "In our tests on over 100 crystals, our DFT code's and VASP's mean charges of an element differed by 0.01 e in the median, and by about 0.3 e at most, in perchlorates, where our DFT code's match a calculation with all the electrons."}, "notes": ["A Bader charge is not an oxidation state: in a salt it's usually smaller, and in an alloy it also counts how the atoms share the space.", "Our own script averages the atoms' charges, and gives any maximum of the density on a bond between two like atoms of a non-metal or metalloid to those atoms.", "Electrons between the atoms, as in an electride, count as an atom's unless the density has a maximum there.", "The values leave out spin–orbit coupling."], "structure": {"cell": {"a": 9.567, "c": 4.581}, "sites": [["Ba", "2c", "1/3", "2/3", 0.25], ["Mo", "6h", 0.032, 0.1728, 0.25], ["Te", "6h", 0.374, 0.3077, 0.25]], "relaxed_in": "r²SCAN+rVV10", "starting_structure": "a calculated one from the Open Quantum Materials Database"}, "values": {"mean_charges_e": {"Ba": 1.37, "Mo": 0.42, "Te": -0.87}, "mean_basin_volumes_Å3": {"Ba": 27.2, "Mo": 15.6, "Te": 35.9}}, "ground_state": {"method": "r²SCAN+rVV10", "program": "our DFT code", "energy_above_hull_meV_per_atom": 52, "magnetic_order": "none"}, "run_times": {"this_property": ["Our DFT code, r²SCAN+rVV10 single point with Bader charges (14 atoms, 297 k-points): 18 s on 16 vCPUs (AMD EPYC)."]}}